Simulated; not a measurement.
{"formula": "TlBaCu2Cl6", "space_group": "C2/c", "property": "Bader charges", "method": {"name": "r²SCAN+U+rVV10 (U = 3 eV on Cu), with Bader's analysis of the density", "program": "our DFT code", "known_error": "In our tests on over 100 crystals, our DFT code's and VASP's mean charges of an element differed by 0.01 e in the median, and by about 0.3 e at most, in perchlorates, where our DFT code's match a calculation with all the electrons."}, "notes": ["A Bader charge is not an oxidation state: in a salt it's usually smaller, and in an alloy it also counts how the atoms share the space.", "Our own script averages the atoms' charges, and gives any maximum of the density on a bond between two like atoms of a non-metal or metalloid to those atoms.", "Electrons between the atoms, as in an electride, count as an atom's unless the density has a maximum there.", "The values leave out spin–orbit coupling.", "The remaining notes are on the crystal's structure and ground state.", "r²SCAN+U+rVV10 can choose the wrong magnetic order, or give one to a crystal that really has none."], "caution": "The crystal's structure or ground state is in some doubt; see the notes after the results.", "values": {"mean_charges_e": {"Tl": 0.77, "Ba": 1.62, "Cu": 0.81, "Cl": -0.67}, "mean_basin_volumes_Å3": {"Tl": 29.5, "Ba": 26.1, "Cu": 17.1, "Cl": 30.8}}, "structure": {"cell": {"a": 12.945, "b": 9.924, "c": 8.802, "beta": 98.51}, "sites": [["Tl", "4e", 0, 0.1203, 0.25], ["Ba", "4e", 0, 0.631, 0.25], ["Cu", "8f", 0.249, 0.3756, 0.248], ["Cl", "8f", 0.0928, 0.3815, 0.1016], ["Cl", "8f", 0.0986, 0.1291, 0.6], ["Cl", "8f", 0.2532, 0.1261, 0.2278]], "relaxed_in": "r²SCAN+U+rVV10 (U = 3 eV on Cu)", "starting_structure": "a calculated one from the Alexandria database"}, "ground_state": {"method": "r²SCAN+U+rVV10", "program": "our DFT code", "energy_above_hull_meV_per_atom": 93, "magnetic_order": "antiferromagnetic"}, "notes_on_the_results": {"notes": ["The remaining notes are on the crystal's structure and ground state.", "The crystal's relaxation moved far from the starting structure.", "The crystal comes out as a metal with its U, which suits insulators: a U favours moments, and an order of charges or orbitals that would open a gap can be missed."]}, "run_times": {"this_property": ["Our DFT code, r²SCAN+U+rVV10 single point with Bader charges (20 atoms, 75 k-points, spin-polarised): 83 s on 16 vCPUs (Intel Xeon)."]}}